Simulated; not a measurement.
{"formula": "BN", "crystal": "cubic BN", "space_group": "F-43m", "property": "how much a point defect lowers the lattice thermal conductivity", "of": {"defect": "Mo between the atoms", "charge": 0, "unpaired_electrons": 0, "masses_amu": {"Mo": 96.0}, "1e20_per_cm3_as_percent_of_the_atoms": 0.059}, "series": ["Defects between the atoms in cubic BN, at a charge of 0, as scatterers of heat", "Mo between the atoms in cubic BN, at each charge, as a scatterer of heat", "Mo between the atoms in different crystals, at a charge of 0, as a scatterer of heat"], "method": {"programs": "VASP 6.6.1 for the forces, phono3py 4.13 for three-phonon scattering and the Boltzmann equation, FourPhonon 1.3 for four-phonon scattering, and our own scripts for the sum over the three lowest branches, isotope scattering (by Tamura's formula), relaxations, force constants and T-matrix", "steps": ["The defect's spin and starting structure were taken from a separate search of ours in VASP, among several structures. By that search's energies in r²SCAN, set against HSE06's band edges, this is its stable charge for Fermi levels from 2.43 to 5.59 eV above the valence-band top, in a gap of 5.79 eV.", "It was relaxed in r²SCAN in supercells of 64 and 216 sites, and from r²SCAN's structure in HSE06 and in PBEsol in 64, each at that method's own lattice constants. Since one k-point can distort a defect in the small supercell, r²SCAN relaxed it there with 4 symmetric ones, and the force that one alone then leaves was taken out of the other two methods' relaxations. Its distances and stretching constants are given for the large supercell in r²SCAN, and for the small one in the other two.", "In each of those, force constants were calculated for the guest and its first neighbours, and for any far-moved or spin-bearing atoms and their neighbours, by moves of ±0.02 Å, with symmetry used for equivalent atoms. HSE06 and PBEsol take the change from the small supercell to the large one from r²SCAN. Further out, to about 7 Å, the change in the force constants comes from the defect's strain and the pure crystal's third-order constants.", "Each phonon's rate of scattering is the T-matrix's, which holds to all orders for one defect in an endless crystal (after Mingo and others, 2010). It's averaged over the defect's orientations, multiplied by the concentration, and added to the phonon's other rates. A rate that is given for a frequency is a weighted mean over the phonons within about 12% of it, each scaled to it as the fourth power (or within about 20% and as the square, for the pure crystal's). So near a sharp resonance it can be far from the rate at that very frequency. Mass and bonds interfere, so their separate parts don't add up to the whole. A resonance here is a frequency at which one scattering channel's phase shift rises through an odd multiple of π/2, where that channel scatters as strongly as it can. It may be sharp or very broad, and is counted only if the shift goes on by at least 0.1π before it falls back. The shifts are found with the crystal's spectrum smoothed over about 0.2% of its highest frequency, so a resonance that needs a sharper feature of that spectrum, such as a flat band's edge, isn't counted. In 200 tests on coarser grids of frequencies and wavevectors, 96% gave the same result within 3%. In the others the lowest resonance moved by up to 60%, or was found on only one grid.", "The pure crystal was relaxed in each method, at 0 K and with no thermal expansion. HSE06's was relaxed in r²SCAN with the hybrid's change in the forces and stress added, as found in a supercell of 64 atoms.", "Its harmonic force constants come from moving each atom by ±0.02 Å, in r²SCAN in a supercell of 216 atoms. HSE06's and PBEsol's are those, plus the method's own difference from r²SCAN in 64 atoms. Each supercell has one k-point, away from Γ, and a cutoff of 420 eV. The dipoles' long-range part has VASP's Born charges in PBEsol, and the electronic permittivity in r²SCAN from our DFT code. It's multiplied by 0.97 in HSE06 and 0.83 in PBEsol, as fitted to their distant force constants.", "Its third- and fourth-order constants were fitted to the forces in small, randomly shaken supercells, in r²SCAN and in PBEsol. HSE06 has no fit of its own. It takes r²SCAN's, with the third order multiplied by 1.06, the ratio of the two methods' cubic forces in one shaken supercell.", "The conductivity is the lattice's alone, with three-phonon, four-phonon and natural isotope scattering, and is a mean over directions unless one is named. Relaxation times were summed over a mesh of 29,791 wavevectors, except in the three lowest branches, which our own script summed over 6,000 distinct ones that crowd towards Γ. There the three- and four-phonon rates are interpolated, with the three-phonon ones near Γ calculated on meshes two and four times as fine. For longer waves than were calculated, both are taken to fall as the square of the frequency. What the full solution of the Boltzmann equation adds to the relaxation times' result was taken from a mesh of 9,261 wavevectors, and the tunnelling between branches was added."], "known_error": "This method missed our pass mark against measurements at 300 K. For 11 impurities that give few free carriers, r²SCAN's added thermal resistivity is typically off by a factor of 1.6, either way, where the mark was 1.5. The worst three are off by 2.5 to 3, and the conductivity itself typically by 22%. Of 21 pairs of their samples that differ clearly, 15 are in the right order. A twelfth impurity gave no result. No interstitial is in that check. The change in the force constants is cut off beyond the nearest atoms, in every method alike. Against r²SCAN's own forces for a frozen sound wave, on ten dopants, that put the bonds' part of the scattering off by about 10% in the middle of the acoustic band, and by a typical factor of 1.5 (2.7 at worst) at the lowest frequencies tested, either way. Against published calculations of 12 defects, r²SCAN's added resistivity is within 40% for nine. For three shallow dopants it's about two to four times smaller than theirs, which we haven't explained."}, "results": {"r²SCAN": {"mean_conductivity_at_300_K_W_per_m_K": {"pure": 788, "1e17 per cm³": 780, "1e18 per cm³": 719, "1e19 per cm³": 468, "1e20 per cm³": 161, "1e21 per cm³": 41.4}, "defects_per_cm3_that_lower_it_by": {"a tenth": 1.2e+18, "half": 1.6e+19}, "with_1e20_defects_per_cm3": {"fall_at_300_K_percent": 80, "added_thermal_resistivity_at_300_K_m_K_per_kW": 5.0, "conductivity_at_300_K_with_part_of_the_scattering_W_per_m_K": {"the change of the bonds alone, as if the guest had no mass": 187}, "other_conductivities_W_per_m_K": {"at 200 K": {"pure": 1530, "with_defects": 217}, "at 400 K": {"pure": 588, "with_defects": 152}, "at 600 K": {"pure": 414, "with_defects": 144}, "with boundaries that limit free paths to 20 nm, at 300 K": {"pure": 67.5, "with_defects": 42.2}, "with boundaries that limit free paths to 100 nm, at 300 K": {"pure": 216, "with_defects": 75.4}, "with boundaries that limit free paths to 1000 nm, at 300 K": {"pure": 535, "with_defects": 104}}, "below_which_half_of_the_heat_is_carried_by_relaxation_times_at_300_K": {"frequency_THz": {"pure": 11}, "free_path_nm": {"pure": 270}}, "mean_scattering_rates_of_phonons_at_300_K_per_ns": {"3 THz": {"by_the_defects": 6.7, "by_their_bonds_alone": 4.1, "in_the_pure_crystal": 5.4}, "4 THz": {"by_the_defects": 34, "by_their_bonds_alone": 17, "in_the_pure_crystal": 9.0}, "6 THz": {"by_the_defects": 820, "by_their_bonds_alone": 200, "in_the_pure_crystal": 19}, "8 THz": {"by_the_defects": 500, "by_their_bonds_alone": 370, "in_the_pure_crystal": 27}, "12 THz": {"by_the_defects": 360, "by_their_bonds_alone": 320, "in_the_pure_crystal": 39}, "16 THz": {"by_the_defects": 270, "by_their_bonds_alone": 280, "in_the_pure_crystal": 69}}}, "lowest_resonance": {"frequency_THz": 5.9}, "the_guest's_neighbours": [{"to": "1 B", "distance_Å": 1.89, "stretching_constant_eV_per_Å2": 26.8}, {"to": "2 B", "distance_Å": 1.92, "stretching_constant_eV_per_Å2": 21.9}, {"to": "1 B", "distance_Å": 1.96, "stretching_constant_eV_per_Å2": 17.4}, {"to": "1 N", "distance_Å": 2.05, "stretching_constant_eV_per_Å2": 19.0}, {"to": "2 N", "distance_Å": 2.05, "stretching_constant_eV_per_Å2": 17.8}, {"to": "3 N", "distance_Å": 2.07, "stretching_constant_eV_per_Å2": 17.9}], "principal_stiffnesses_against_moving_that_atom_alone_eV_per_Å2": {"Mo": [66.9, 69.7, 77.5]}}, "HSE06": {"mean_conductivity_at_300_K_W_per_m_K": {"pure": 879, "1e17 per cm³": 868, "1e18 per cm³": 792, "1e19 per cm³": 499, "1e20 per cm³": 165, "1e21 per cm³": 42.1}, "defects_per_cm3_that_lower_it_by": {"a tenth": 1e+18, "half": 1.4e+19}, "with_1e20_defects_per_cm3": {"fall_at_300_K_percent": 81, "added_thermal_resistivity_at_300_K_m_K_per_kW": 4.9, "conductivity_at_300_K_with_part_of_the_scattering_W_per_m_K": {"the change of the bonds alone, as if the guest had no mass": 188}, "other_conductivities_W_per_m_K": {"at 200 K": {"pure": 1720, "with_defects": 217}, "at 400 K": {"pure": 651, "with_defects": 159}, "at 600 K": {"pure": 460, "with_defects": 154}, "with boundaries that limit free paths to 20 nm, at 300 K": {"pure": 69.4, "with_defects": 43.6}, "with boundaries that limit free paths to 100 nm, at 300 K": {"pure": 226, "with_defects": 78.2}, "with boundaries that limit free paths to 1000 nm, at 300 K": {"pure": 579, "with_defects": 105}}, "below_which_half_of_the_heat_is_carried_by_relaxation_times_at_300_K": {"frequency_THz": {"pure": 11}, "free_path_nm": {"pure": 310}}, "mean_scattering_rates_of_phonons_at_300_K_per_ns": {"3 THz": {"by_the_defects": 9.7, "by_their_bonds_alone": 6.3, "in_the_pure_crystal": 4.7}, "4 THz": {"by_the_defects": 70, "by_their_bonds_alone": 32, "in_the_pure_crystal": 8.4}, "6 THz": {"by_the_defects": 640, "by_their_bonds_alone": 430, "in_the_pure_crystal": 16}, "8 THz": {"by_the_defects": 430, "by_their_bonds_alone": 320, "in_the_pure_crystal": 23}, "12 THz": {"by_the_defects": 350, "by_their_bonds_alone": 280, "in_the_pure_crystal": 35}, "16 THz": {"by_the_defects": 280, "by_their_bonds_alone": 280, "in_the_pure_crystal": 65}}}, "lowest_resonance": {"frequency_THz": 5.1}, "the_guest's_neighbours": [{"to": "1 B", "distance_Å": 1.87, "stretching_constant_eV_per_Å2": 28.8}, {"to": "2 B", "distance_Å": 1.9, "stretching_constant_eV_per_Å2": 23.1}, {"to": "1 B", "distance_Å": 1.93, "stretching_constant_eV_per_Å2": 19.0}, {"to": "1 N", "distance_Å": 2.02, "stretching_constant_eV_per_Å2": 21.2}, {"to": "2 N", "distance_Å": 2.03, "stretching_constant_eV_per_Å2": 20.1}, {"to": "3 N", "distance_Å": 2.05, "stretching_constant_eV_per_Å2": 20.1}], "principal_stiffnesses_against_moving_that_atom_alone_eV_per_Å2": {"Mo": [69.9, 73.6, 80.8]}}, "PBEsol": {"mean_conductivity_at_300_K_W_per_m_K": {"pure": 844, "1e17 per cm³": 834, "1e18 per cm³": 762, "1e19 per cm³": 484, "1e20 per cm³": 160, "1e21 per cm³": 40.6}, "defects_per_cm3_that_lower_it_by": {"a tenth": 1e+18, "half": 1.5e+19}, "with_1e20_defects_per_cm3": {"fall_at_300_K_percent": 81, "added_thermal_resistivity_at_300_K_m_K_per_kW": 5.1, "conductivity_at_300_K_with_part_of_the_scattering_W_per_m_K": {"the change of the bonds alone, as if the guest had no mass": 182}, "other_conductivities_W_per_m_K": {"at 200 K": {"pure": 1640, "with_defects": 208}, "at 400 K": {"pure": 626, "with_defects": 155}, "at 600 K": {"pure": 436, "with_defects": 148}, "with boundaries that limit free paths to 20 nm, at 300 K": {"pure": 69.5, "with_defects": 43.7}, "with boundaries that limit free paths to 100 nm, at 300 K": {"pure": 225, "with_defects": 78.3}, "with boundaries that limit free paths to 1000 nm, at 300 K": {"pure": 566, "with_defects": 105}}, "below_which_half_of_the_heat_is_carried_by_relaxation_times_at_300_K": {"frequency_THz": {"pure": 11}, "free_path_nm": {"pure": 290}}, "mean_scattering_rates_of_phonons_at_300_K_per_ns": {"3 THz": {"by_the_defects": 12, "by_their_bonds_alone": 7.8, "in_the_pure_crystal": 5.2}, "4 THz": {"by_the_defects": 120, "by_their_bonds_alone": 44, "in_the_pure_crystal": 9.2}, "6 THz": {"by_the_defects": 490, "by_their_bonds_alone": 420, "in_the_pure_crystal": 17}, "8 THz": {"by_the_defects": 420, "by_their_bonds_alone": 300, "in_the_pure_crystal": 23}, "12 THz": {"by_the_defects": 340, "by_their_bonds_alone": 280, "in_the_pure_crystal": 37}, "16 THz": {"by_the_defects": 270, "by_their_bonds_alone": 270, "in_the_pure_crystal": 69}}}, "lowest_resonance": {"frequency_THz": 4.9}, "the_guest's_neighbours": [{"to": "1 B", "distance_Å": 1.88, "stretching_constant_eV_per_Å2": 27.9}, {"to": "2 B", "distance_Å": 1.91, "stretching_constant_eV_per_Å2": 22.4}, {"to": "1 B", "distance_Å": 1.94, "stretching_constant_eV_per_Å2": 19.2}, {"to": "3 N", "distance_Å": 2.03, "stretching_constant_eV_per_Å2": 19.2}, {"to": "3 N", "distance_Å": 2.06, "stretching_constant_eV_per_Å2": 18.6}], "principal_stiffnesses_against_moving_that_atom_alone_eV_per_Å2": {"Mo": [66.0, 69.9, 76.7]}}}, "agreement": "At 300 K, 1e20 of these defects per cm³ lower the mean conductivity by 80% in r²SCAN, 81% in HSE06 and 81% in PBEsol. So the methods agree closely on the added resistivity, whose largest value is 1.03 times the smallest. The lowest resonance is at 5.9 THz in r²SCAN, 5.1 THz in HSE06 and 4.9 THz in PBEsol.", "structure": {"host": {"cell_in_Å": {"r²SCAN": {"a": 3.613}, "HSE06": {"a": 3.597}, "PBEsol": {"a": 3.607}}, "sites_in_r²SCAN": [["B", "4a", 0.0, 0.0, 0.0], ["N", "4c", 0.25, 0.25, 0.25]], "starting_structure": "a measured one from the Crystallography Open Database"}, "the_guest's_place_in_r²SCAN_as_fractions_of_the_cell": [0.227, 0.251, 0.749], "nearby_atoms_in_r²SCAN_in_Å_from_the_guest_with_x_along_a_and_y_in_the_plane_of_a_and_b": [["Mo", 0.0, 0.0, 0.0], ["B", -1.3, -0.97, 0.97], ["B", 1.24, 0.77, 1.25], ["B", 1.24, -1.25, -0.77], ["B", -0.76, 1.28, -1.28], ["N", -2.04, -0.11, 0.11], ["N", -0.04, 2.04, -0.22], ["N", -0.04, 0.22, -2.04], ["N", 2.07, -0.09, 0.09], ["N", 0.24, 0.05, 2.06], ["N", 0.24, -2.06, -0.05]]}, "notes": {"on all the methods": ["These values are for this defect alone, spread at random, with no clusters or precipitates. The higher concentrations may be far more than the crystal can dissolve.", "Spin–orbit coupling is left out.", "In r²SCAN, the added resistivity at 1e20 per cm³ changes by 2.3% without the finest mesh of wavevectors, by relaxation times.", "In the small supercell, one k-point leaves a force of up to 0.24 eV/Å in r²SCAN on the structure that was relaxed with several. So the defect feels its periodic images strongly there, and the other methods' differences from r²SCAN are less sure.", "The pure crystal's own force constants and scattering rates were calculated once beforehand, in 86 core-hours, which the runs below leave out."]}, "run_times": ["r²SCAN relaxation in VASP (65 atoms): 352 s on 32 vCPUs (AMD EPYC).", "r²SCAN relaxation in VASP, 2 runs (65 to 217 atoms): 23 to 1,221 s each on 16 vCPUs (AMD EPYC, Intel Xeon).", "r²SCAN force constants in VASP, 8 runs (65 to 217 atoms): 1,222 to 2,462 s each on 16 vCPUs (AMD EPYC, Intel Xeon).", "the change in the force constants, and the supercell's stability, 4 runs: 1 to 3 s each on 4 vCPUs (AMD EPYC, Intel Xeon).", "the T-matrix, and the Boltzmann equation in phono3py, 3 runs: 265 to 355 s each on 16 vCPUs (AMD EPYC, Intel Xeon).", "the scattering's phase shifts, for any resonances, 3 runs: 100 to 113 s each on 16 vCPUs (AMD EPYC).", "HSE06 relaxation in VASP (65 atoms): 192 s on 16 vCPUs (Intel Xeon).", "HSE06 force constants in VASP (65 atoms): 3,403 s on 16 vCPUs (AMD EPYC).", "PBEsol relaxation in VASP (65 atoms): 34 s on 16 vCPUs (AMD EPYC).", "PBEsol force constants in VASP (65 atoms): 656 s on 16 vCPUs (AMD EPYC)."]}